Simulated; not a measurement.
{"material": "Ir(001) on In₂O₃(0001) (corundum structure)", "family": "metal films on oxides and halides", "design": {"metal": "Ir(001)", "substrate": "rh-In2O3(0001)"}, "interface": "Ir(001) on In₂O₃(0001) (corundum structure)", "metal_structure": "fcc", "model": "A clean film on a clean face, at 0 K. It is strained to a common cell with at least six of its atoms to a layer, and never to a smaller one or a multiple of that, even where the two lattices match, so it usually meets the face at many different sites. The work of adhesion is the work to part them, or twice the metal's surface energy if that is less. The contact angle follows from it by the Young–Dupré equation.", "method": "r²SCAN+rVV10 with PAW at 450 eV, in the DFT code. The learned potential PET-MAD searched for the face's reconstruction and the film's placing, and DFT relaxed the lowest that it found, with the ceramic's lower half held and the film's outer layers rigid. There is no dipole correction. Each material's crystal and surface energy, and an insulator's band edges, were calculated once beforehand, and aren't among this design's timed runs.", "check_against_measurements": {"summary": "The work of adhesion was compared with published wetting, mostly read at second hand (Harding 1970, Ogino 1973, Li 1992, Gladkikh 2015, and others). Nearly all is of liquid drops, whose works were divided by 0.78, the median ratio of the liquids' measured tensions to the calculated surface energies. On 46 pairs, changes were 0.73 J/m² off, against 0.84 for predicting none, but changes of substrate alone were no better than predicting none, and Fe, Co and Ni on silica came out about 1 J/m² too low. So the least change is supported only for a change of metal. A single contact angle, fitted to all pairs, does better, at 0.60. Pairs that reacted in the laboratory were left out, though some are allowed here, such as Ti on MgO. The angle was not scored, and the height and the barrier are unchecked. Three pairs that were found later, on Y₂O₃ and BaTiO₃, were missed by 0.4 to 0.6 J/m², and leave those figures nearly as they are. Only 16 of the listed crystals were compared, so the rest are unchecked, as are films of Sb, Bi and compounds.", "properties": {"work of adhesion": {"bar": "missed, with an error in a change of 0.73 J/m² where at most 0.45 was allowed, and 73% of signs right where 80% were needed", "least_change_taken_as_resolved": "0.8 J/m²"}}, "failed": {"a work of adhesion's change between two substrates": "an error in a change of 0.68 J/m², against a bar of 0.45 and 0.60 for predicting no change"}}, "warnings": ["A barrier below about 1 eV may be no barrier at all, since r²SCAN's Fermi level stops near its own conduction edge, which lies up to 0.8 eV below HSE06's."], "caution": "Some of these results are doubtful; see the notes after them.", "work_of_adhesion_J_per_m2": 1.7, "work_to_part_J_per_m2": 1.7, "work_to_part_before_sides_relax_J_per_m2": 2.42, "work_to_part_by_PET_MAD_J_per_m2": 1.03, "given_back_as_sides_relax_J_per_m2": {"film": 0.18, "ceramic": 0.54}, "contact_angle_degrees": 121, "metal_surface_energy_J_per_m2": 3.55, "ceramic_surface_energy_mean_of_both_faces_J_per_m2": 1.58, "first_layer_above_highest_ceramic_atom_angstrom": 1.96, "first_layer_to_nearest_ceramic_atom": {"Ir–In": {"least_angstrom": 2.62, "mean_angstrom": 2.87, "film_atoms": 14, "film_atoms_near_the_least": 10, "near_means_within_angstrom": 0.35}, "Ir–O": {"least_angstrom": 2.15, "mean_angstrom": 2.66, "film_atoms": 14, "film_atoms_near_the_least": 7, "near_means_within_angstrom": 0.35}}, "in_the_top_angstrom_of_a_cell_of_the_bare_face": "1 In and 3 O", "area_angstrom2": 104.7, "film_principal_strains": [0.0138, 0.0034], "angle_as_laid_between_film_shortest_in_plane_bond_and_face_shortest_repeat_degrees": 0.0, "k_mesh": [5, 2, 1], "electron_barrier_with_HSE06_edges_eV": -0.24, "ceramic_HSE06_gap_on_its_mesh_eV": 2.8, "barrier_range_over_the_middle_atoms_eV": 1.19, "barrier_definition": "The bulk's HSE06 conduction edge, lined up on the electrostatic potential at the slab's middle atoms, less the slab's r²SCAN+rVV10 Fermi level. The range is the span of those atoms' line-ups. That span is between single sites of a thin, relaxed slab, and isn't the mean's error. In 173 test designs the innermost atoms alone moved the mean by at most about 0.25 eV.", "bulk_HSE06_and_r2SCAN_edges_seconds_on_16_CPUs": 55, "structure_relaxed_by_PET_MAD": {"cell_angstrom": [[5.497, 0.0, 0.0], [-0.0, 19.043, 0.0], [0.0, 0.0, 26.726]], "elements": ["In", "In", "In", "In", "O", "O", "O", "O", "O", "O", "O", "O", "O", "O", "O", "O", "In", "In", "In", "In", "In", "In", "In", "In", "O", "O", "O", "O", "O", "O", "O", "O", "O", "O", "O", "O", "In", "In", "In", "In", "In", "In", "In", "In", "O", "O", "O", "O", "O", "O", "O", "O", "O", "O", "O", "O", "In", "In", "In", "In", "In", "In", "In", "In", "O", "O", "O", "O", "O", "O", "O", "O", "O", "O", "O", "O", "In", "In", "In", "In", "Ir", "Ir", "Ir", "Ir", "Ir", "Ir", "Ir", "Ir", "Ir", "Ir", "Ir", "Ir", "Ir", "Ir", "Ir", "Ir", "Ir", "Ir", "Ir", "Ir", "Ir", "Ir", "Ir", "Ir", "Ir", "Ir", "Ir", "Ir", "Ir", "Ir", "Ir", "Ir", "Ir", "Ir", "Ir", "Ir", "Ir", "Ir", "Ir", "Ir", "Ir", "Ir", "Ir", "Ir", "Ir", "Ir", "Ir", "Ir", "Ir", "Ir", "Ir", "Ir", "Ir", "Ir", "Ir", "Ir"], "positions_angstrom": [[2.747, 11.11, 5.5], [5.496, 15.871, 5.5], [2.747, 1.589, 5.5], [5.496, 6.35, 5.5], [0.769, 11.215, 5.641], [3.518, 15.975, 5.641], [0.769, 1.693, 5.641], [3.518, 6.454, 5.641], [0.897, 14.105, 5.643], [3.646, 18.866, 5.643], [0.897, 4.583, 5.643], [3.646, 9.344, 5.643], [3.828, 12.77, 5.644], [1.08, 17.53, 5.644], [3.828, 3.248, 5.644], [1.08, 8.009, 5.644], [5.497, 9.523, 6.588], [2.748, 14.283, 6.588], [5.497, 0.001, 6.588], [2.748, 4.762, 6.588], [5.497, 12.696, 7.047], [2.748, 17.457, 7.047], [5.497, 3.174, 7.047], [2.749, 7.935, 7.047], [4.664, 10.962, 8.082], [1.915, 15.723, 8.082], [4.664, 1.441, 8.082], [1.915, 6.201, 8.082], [1.918, 12.838, 8.079], [4.667, 17.598, 8.079], [1.918, 3.316, 8.079], [4.667, 8.077, 8.079], [4.413, 14.285, 8.082], [1.664, 0.003, 8.082], [4.413, 4.764, 8.082], [1.664, 9.524, 8.082], [2.749, 11.108, 8.978], [-0.0, 15.869, 8.978], [2.749, 1.587, 8.978], [-0.0, 6.348, 8.978], [0.005, 9.512, 9.63], [2.754, 14.263, 9.589], [0.027, -0.002, 9.615], [2.74, 4.714, 9.661], [3.598, 9.58, 10.531], [0.886, 14.433, 10.556], [3.6, 0.212, 10.49], [1.186, 4.749, 11.241], [3.527, 12.51, 10.502], [0.848, 17.258, 10.488], [3.58, 3.041, 10.705], [0.786, 7.634, 10.562], [1.107, 11.12, 10.494], [3.834, 15.848, 10.472], [1.037, 1.652, 10.57], [3.852, 6.259, 10.639], [-0.013, 12.672, 11.425], [2.784, 17.44, 11.344], [-0.077, 3.053, 11.808], [2.713, 7.928, 11.558], [2.72, 11.143, 12.03], [0.028, 15.849, 12.008], [2.688, 1.475, 12.034], [-0.082, 6.338, 12.17], [4.696, 14.116, 12.704], [1.853, 18.769, 12.693], [4.524, 4.644, 13.191], [1.862, 9.416, 12.735], [4.624, 11.263, 12.771], [1.658, 15.911, 13.363], [4.43, 1.705, 13.24], [1.698, 6.727, 13.279], [1.637, 12.598, 13.217], [4.343, 17.364, 12.754], [1.548, 2.716, 13.331], [4.309, 7.78, 13.216], [-0.021, 9.548, 13.462], [2.908, 14.242, 13.547], [-0.009, 18.903, 13.471], [2.412, 4.698, 13.203], [4.212, 18.293, 15.699], [4.228, 15.612, 15.622], [4.22, 12.846, 15.601], [4.21, 10.168, 15.701], [4.235, 7.455, 15.418], [4.312, 4.702, 15.433], [4.235, 21.01, 15.43], [7.005, 18.33, 15.639], [6.93, 15.681, 15.451], [6.911, 12.758, 15.397], [7.007, 10.136, 15.637], [7.01, 7.398, 15.405], [7.009, 4.709, 15.685], [6.996, 21.06, 15.433], [5.633, 19.72, 17.386], [5.653, 16.949, 17.438], [5.67, 14.229, 17.352], [5.654, 11.52, 17.431], [5.641, 8.735, 17.377], [5.597, 6.098, 17.375], [5.601, 3.332, 17.393], [2.863, 19.742, 17.395], [2.845, 16.911, 17.449], [2.85, 14.23, 17.373], [2.846, 11.565, 17.439], [2.866, 8.732, 17.398], [2.928, 6.08, 17.362], [2.928, 3.343, 17.368], [4.245, 18.314, 19.309], [4.245, 15.594, 19.309], [4.245, 12.873, 19.309], [4.245, 10.153, 19.309], [4.245, 7.432, 19.309], [4.245, 4.712, 19.309], [4.245, 21.035, 19.309], [6.994, 18.314, 19.309], [6.994, 15.594, 19.309], [6.994, 12.873, 19.309], [6.994, 10.153, 19.309], [6.994, 7.432, 19.309], [6.994, 4.712, 19.309], [6.994, 21.035, 19.309], [5.62, 19.674, 21.226], [5.62, 16.954, 21.226], [5.62, 14.234, 21.226], [5.62, 11.513, 21.226], [5.62, 8.793, 21.226], [5.62, 6.072, 21.226], [5.62, 3.352, 21.226], [2.871, 19.674, 21.226], [2.871, 16.954, 21.226], [2.871, 14.234, 21.226], [2.871, 11.513, 21.226], [2.871, 8.793, 21.226], [2.871, 6.072, 21.226], [2.871, 3.352, 21.226]]}, "structure_relaxed_by_DFT": {"cell_angstrom": [[5.497, 0.0, 0.0], [-0.0, 19.043, 0.0], [0.0, 0.0, 26.726]], "elements": ["In", "In", "In", "In", "O", "O", "O", "O", "O", "O", "O", "O", "O", "O", "O", "O", "In", "In", "In", "In", "In", "In", "In", "In", "O", "O", "O", "O", "O", "O", "O", "O", "O", "O", "O", "O", "In", "In", "In", "In", "In", "In", "In", "In", "O", "O", "O", "O", "O", "O", "O", "O", "O", "O", "O", "O", "In", "In", "In", "In", "In", "In", "In", "In", "O", "O", "O", "O", "O", "O", "O", "O", "O", "O", "O", "O", "In", "In", "In", "In", "Ir", "Ir", "Ir", "Ir", "Ir", "Ir", "Ir", "Ir", "Ir", "Ir", "Ir", "Ir", "Ir", "Ir", "Ir", "Ir", "Ir", "Ir", "Ir", "Ir", "Ir", "Ir", "Ir", "Ir", "Ir", "Ir", "Ir", "Ir", "Ir", "Ir", "Ir", "Ir", "Ir", "Ir", "Ir", "Ir", "Ir", "Ir", "Ir", "Ir", "Ir", "Ir", "Ir", "Ir", "Ir", "Ir", "Ir", "Ir", "Ir", "Ir", "Ir", "Ir", "Ir", "Ir", "Ir", "Ir"], "positions_angstrom": [[2.747, 11.11, 5.5], [5.496, 15.871, 5.5], [2.747, 1.589, 5.5], [5.496, 6.35, 5.5], [0.769, 11.215, 5.641], [3.518, 15.975, 5.641], [0.769, 1.693, 5.641], [3.518, 6.454, 5.641], [0.897, 14.105, 5.643], [3.646, 18.866, 5.643], [0.897, 4.583, 5.643], [3.646, 9.344, 5.643], [3.828, 12.77, 5.644], [1.08, 17.53, 5.644], [3.828, 3.248, 5.644], [1.08, 8.009, 5.644], [5.497, 9.523, 6.588], [2.748, 14.283, 6.588], [5.497, 0.001, 6.588], [2.748, 4.762, 6.588], [5.497, 12.696, 7.047], [2.748, 17.457, 7.047], [5.497, 3.174, 7.047], [2.749, 7.935, 7.047], [4.664, 10.962, 8.082], [1.915, 15.723, 8.082], [4.664, 1.441, 8.082], [1.915, 6.201, 8.082], [1.918, 12.838, 8.079], [4.667, 17.598, 8.079], [1.918, 3.316, 8.079], [4.667, 8.077, 8.079], [4.413, 14.285, 8.082], [1.664, 0.003, 8.082], [4.413, 4.764, 8.082], [1.664, 9.524, 8.082], [2.749, 11.108, 8.978], [-0.0, 15.869, 8.978], [2.749, 1.587, 8.978], [-0.0, 6.348, 8.978], [0.005, 9.509, 9.646], [2.758, 14.261, 9.605], [0.016, -0.001, 9.629], [2.745, 4.713, 9.662], [3.589, 9.575, 10.513], [0.879, 14.435, 10.532], [3.581, 0.193, 10.477], [1.182, 4.755, 11.2], [3.539, 12.506, 10.474], [0.84, 17.262, 10.467], [3.585, 3.025, 10.659], [0.789, 7.643, 10.543], [1.105, 11.126, 10.465], [3.823, 15.867, 10.445], [1.027, 1.652, 10.551], [3.853, 6.264, 10.612], [-0.002, 12.67, 11.432], [2.749, 17.422, 11.374], [-0.079, 3.067, 11.79], [2.708, 7.926, 11.563], [2.712, 11.154, 12.016], [0.006, 15.856, 11.992], [2.682, 1.477, 12.013], [-0.081, 6.335, 12.146], [4.648, 14.127, 12.635], [1.835, 18.782, 12.688], [4.525, 4.644, 13.136], [1.84, 9.436, 12.699], [4.614, 11.253, 12.736], [1.673, 15.934, 13.272], [4.414, 1.74, 13.202], [1.689, 6.748, 13.237], [1.601, 12.625, 13.131], [4.34, 17.389, 12.721], [1.543, 2.711, 13.291], [4.293, 7.768, 13.168], [-0.04, 9.535, 13.432], [2.889, 14.244, 13.53], [-0.033, 18.94, 13.438], [2.415, 4.707, 13.188], [4.215, 18.293, 15.643], [4.252, 15.619, 15.568], [4.254, 12.84, 15.544], [4.212, 10.166, 15.65], [4.235, 7.461, 15.382], [4.281, 4.706, 15.398], [4.237, 21.01, 15.398], [7.012, 18.328, 15.579], [6.95, 15.695, 15.392], [6.958, 12.766, 15.372], [7.012, 10.144, 15.586], [7.008, 7.375, 15.374], [6.986, 4.712, 15.646], [6.997, 21.088, 15.393], [5.632, 19.714, 17.322], [5.652, 16.947, 17.368], [5.668, 14.231, 17.289], [5.65, 11.523, 17.364], [5.631, 8.741, 17.315], [5.599, 6.097, 17.318], [5.598, 3.328, 17.329], [2.859, 19.747, 17.32], [2.838, 16.905, 17.367], [2.86, 14.227, 17.305], [2.841, 11.563, 17.36], [2.856, 8.715, 17.322], [2.922, 6.075, 17.31], [2.92, 3.344, 17.314], [4.249, 18.312, 19.245], [4.249, 15.591, 19.245], [4.249, 12.871, 19.245], [4.249, 10.15, 19.245], [4.249, 7.43, 19.245], [4.249, 4.709, 19.245], [4.249, 21.032, 19.245], [6.998, 18.312, 19.245], [6.998, 15.591, 19.245], [6.998, 12.871, 19.245], [6.998, 10.15, 19.245], [6.998, 7.43, 19.245], [6.998, 4.709, 19.245], [6.998, 21.032, 19.245], [5.623, 19.672, 21.162], [5.623, 16.951, 21.162], [5.623, 14.231, 21.162], [5.623, 11.51, 21.162], [5.623, 8.79, 21.162], [5.623, 6.07, 21.162], [5.623, 3.349, 21.162], [2.875, 19.672, 21.162], [2.875, 16.951, 21.162], [2.875, 14.231, 21.162], [2.875, 11.51, 21.162], [2.875, 8.79, 21.162], [2.875, 6.07, 21.162], [2.875, 3.349, 21.162]]}, "notes_on_the_results": {"known_limit": "The size of a negative barrier is unsure. Such a value says only that this method finds no barrier, with r²SCAN+rVV10's Fermi level above even HSE06's bulk conduction edge. Electrons can then enter the ceramic and bend its bands over 1 to 3 nm, so the value depends on the depth at which it's read, which here is the middle of a thin slab. On TiO₂ and titanates, and less so on NaTaO₃ and WO₃, a negative value may come more from the line-up than from bending, as it depends on which atoms place the edge. Which atoms place the edge correctly wasn't established.", "warnings": ["The ceramic's top, from which the height is taken, is at its highest In, and 0.46 Å above the bare face's. Of the atoms in its outer 1 Å, 5 of 5 In have risen by 0.12 to 0.46 Å, 7 of 12 O have risen by 0.17 to 0.33 Å and 5 of 12 O have sunk by 0.22 to 0.32 Å."]}, "run_times": ["search of a film's placings with PET-MAD (136 atoms): 205 s on 16 vCPUs (AMD EPYC).", "r²SCAN+rVV10 relaxation of a slab, 5 runs (56 to 136 atoms): 71 to 505 s each on 16 vCPUs (AMD EPYC, Intel Xeon).", "r²SCAN+rVV10 levels of a slab (136 atoms): 118 s on 16 vCPUs (AMD EPYC)."]}